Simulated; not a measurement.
{"subject": "A step of wet etching: the Zn–Se bond of Zn(OH)(H₂O)₂–SeH, attacked in water by HF, with 3 further water molecules", "context": "The cluster is a free molecule that stands for one site of ZnSe, with no lattice to hold it. A metal starts with at most four neighbours here, fewer than it has in many solids, and so may react far more easily than its film. Its levels include its uptake of water, which is taken to be fast, so they aren't like for like with a nonmetal's. It can take up only the case's own few waters, which it shares with any second metal, so it may still have too few. The etchant is met in dilute HF. Clusters and etchants are crossed systematically, so this needn't be a workable etch, and one step's rate isn't a film's etch rate.", "cluster_smiles": "[OH][Zn:1](<-[OH2])(<-[OH2])[SeH:2]", "etchant_smiles": "[FH:3]", "numbered_atoms": "1 is the centre, 2 leaves it, and 3 or an atom like it attacks. Protons on N, O, S and halogens are free to move, so the names are of the starting forms.", "total_charge": 0, "method": {"search": "A learned potential (OrbMol-v2), with a correction for the solvent that we fitted to DFT, searched at random for the complexes, intermediates and saddles, with protons passing directly or by way of the other molecules. It kept only paths on which the named etchant breaks the named bond, though a water may bind the centre too, and which leave the cluster's other bonds whole. So an attack by another of the molecules, on another bond or on a capping group may be faster. Most of that search ran on a quicker network that we taught to copy the potential, which then refined the lowest. A second search tried more of the waters on each metal, and other ways of sharing them and their protons, at the minima and saddles of the likelier paths, and a third did so again at those that then seemed to decide the barrier. DFT converged those that seemed clearly lower, and ωB97M-V chose among them. B3LYP-D4 binds each of a metal's ligands about 10 kJ/mol more weakly than ωB97M-V. That, and its liking for H₃O⁺, were then allowed for in choosing those forms, the paths and the side wells. All structures are closed shells, so no path by way of radicals, or of the solid's own electrons and holes, was searched.", "structures_and_vibrations": "B3LYP-D4 in PySCF, in a C-PCM continuum of water with SMD's radii (but at least 2 Å for metals), then converged the lowest candidates, followed each saddle downhill to both its ends by relaxations in short steps, and gave the vibrations, by differences of its forces. Its basis is def2-SVP on H to F, and def2-TZVP on heavier atoms without the main groups' f functions, with diffuse functions on N, chalcogens and halogens. Every structure, vibration and energy here is from DFT or beyond. ", "energies": "Final energies are single points by PySCF, in the def2-TZVPD basis with density fitting, in SMD's continuum of water at 25 °C, with SMD18's radii for Br and I and at least 2 Å for each metal. Elements past Kr have def2's scalar-relativistic core potentials, and there is no other relativity, no spin–orbit coupling and no counterpoise correction. The second continuum is C-PCM, with 1.2 times the van der Waals radii (1.32 Å for H, and at least 2.4 Å for metals) and no surface tensions. The values in a vacuum are on the same structures. There most ions with two or more negative charges don't bind their last electrons, which only the basis holds in. CCSD(T) is a composite estimate of its basis limit in a vacuum, with ωB97M-V's solvation energy added: Hartree–Fock in quadruple zeta, MP2's correlation extrapolated from triple and quadruple zeta (both by PySCF), and Psi4's DLPNO-CCSD(T) less its local MP2 in triple zeta, with its normal cut-offs, but for a tight one on pairs and looser ones on triples. The bases are jun-cc-pV(n+d)Z for H, B to F and Al to Cl, cc-pwCVnZ for the d block, and aug-cc-pwCVnZ less its highest diffuse shell for the heavier p block, with core potentials from Cu on. The d block's outer cores and the heavier p block's d shells are correlated, and other cores are frozen. On 14 small reactions of ours, the local approximation was 0.014 eV (0.6% of their mean size) from canonical CCSD(T) on average, and at most 0.04 eV (3%), and bound every complex a little too weakly.", "charges_and_bond_orders": "Charges, Wiberg's bond orders (both in intrinsic atomic orbitals) and frontier levels are ωB97M-V's in SMD. Atoms are numbered by their lines in that point's own structure, and angles are in degrees.", "free_energies": "A free energy adds to each method's energy the zero-point and thermal terms of a rigid rotor and harmonic oscillator, with Grimme's free-rotor entropy for soft modes, at 1 mol/L. Each state is the lowest arrangement that was found for it, with no symmetry number or entropy of conformers, so values are for one bond. Changes of conformer and of hydrogen bonds, the moves of protons away from an intermediate's centre or within the reactants' and products' complexes, and a metal's uptake of water are all taken to be fast.", "barriers_and_rates": "The barrier is the largest rise in free energy along the path, from the separate reactants, their complex, or any intermediate that is reached before that rise's top. B3LYP-D4, with estimated thermal terms, judges which minima off the path are so reached. But where such a minimum seemed deep enough to raise the barrier, and its way in lay within about 30 kJ/mol of that top, ωB97M-V at 25 °C settles it for all methods. Every method's barrier is along the path that is lowest by ωB97M-V, which needn't be its own lowest. Rates are Eyring's, with no tunnelling or recrossing. The continuum is that of pure water at 25 °C at every temperature, which is a rough stand-in for a hot or concentrated bath, and its own entropy is counted in the energy. Bringing molecules together costs a gas's entropy here, so a barrier from the separate reactants probably grows too fast with temperature, by roughly 15 kJ/mol in 100 K, and these rates give no reliable activation energy."}, "known_errors": "These calculations missed their check against measurements, in every method. On 31 measured rates of molecules in water, ωB97M-V's barriers are 13 kJ/mol (17%) off on average, which is over a hundredfold in rate. It orders 49 of 53 clearly different pairs of molecules' rates rightly, but its differences are about as far off as the measured ones are large. Against 19 etch rates of Si, Ge and their compounds, each taken as one site's barrier, it's 27 kJ/mol (30%) off, and orders only 16 of 21 clear pairs rightly, so it doesn't predict selectivities. Its 22 activation energies are 30 kJ/mol (51%) too low on average. No molecule tested an oxidation, fluoride's attack on Si, or any bond of Si or Ge but Si–O, and nothing tested HfO₂, ZrO₂, a low-k film or any III–V compound but AlN. For metals, ωB97M-V's barriers are 15 kJ/mol (29%) too low on average for eight exchanges on dissolved Al and Ga. Against nine etch rates of metals' oxides they are 44 (54%) too low, and order only 8 of 14 clear pairs rightly. In our own tests, three new searches in place of the one, with an earlier and less thorough way of following them up, moved 102 barriers by 4 kJ/mol (6%) on average, 13 of them by over 10, and by at most 26. Converging and vibrating the structures again in a triple-zeta basis on every atom moved 21 smaller cases' barriers by 1.2 kJ/mol (1.4%) on average, and by at most 4. The forces leave out the grid's response. Adding it, on a finer grid, moved 34 structures' free energies by 0.3 kJ/mol on average (0.4% of a typical barrier), and by at most 3.", "separate_reactants": {"about": "The zero of every level is the cluster alone at 1 mol/L, and the etchant together with its waters at 1 mol/L, each in the continuum. Its metal has taken up no more water there, so the other levels include any that it then binds.", "cluster": {"centre": "Zn2", "centre's_charge": 1.45, "centre's_neighbours": [{"atoms": "Zn2–Se5", "group": "SeH, which leaves", "length_ang": 2.398, "bond_order": 0.39, "charge": -0.79}, {"atoms": "Zn2–O1", "group": "OH", "length_ang": 1.905, "bond_order": 0.23, "charge": -1.22, "hydrogen_bonds_accepted": 0, "angle_from_the_leaving_atom": 133}, {"atoms": "Zn2–O3", "group": "OH₂", "length_ang": 2.131, "bond_order": 0.09, "charge": -0.81, "hydrogen_bonds_accepted": 0, "angle_from_the_leaving_atom": 108}, {"atoms": "Zn2–O4", "group": "OH₂", "length_ang": 2.133, "bond_order": 0.09, "charge": -0.81, "hydrogen_bonds_accepted": 0, "angle_from_the_leaving_atom": 113}], "highest_filled_eV": -8.636, "lowest_empty_eV": 0.662, "imaginary_modes_counted_as_real_per_cm": ["38i"]}, "etchant_with_its_waters": {"molecules": "HF + 3 H₂O", "highest_filled_eV": -11.694}}, "mechanism": "binding first: the metal takes a new group, beside its waters or in place of one, and the bond breaks afterwards", "lowest_path_found": [{"point": "the reactants' complex", "molecules": "SeZnH₇O₃⁺ + F⁻ + 3 H₂O", "free_energy_at_25_C_kJ_per_mol": {"ωB97M-V": -33.4, "PBE0-D3(BJ)": -40.4, "r²SCAN-D4": -42.1, "LC-ωPBE-D3(BJ)": -33.9, "ωB97M-V in C-PCM": -40.9}, "energy_without_thermal_terms_by_ωB97M-V_kJ_per_mol": -109.1, "centre": "Zn2", "centre's_charge": 1.46, "centre's_neighbours": [{"atoms": "Zn2–Se5", "group": "SeH, which leaves", "length_ang": 2.387, "bond_order": 0.41, "charge": -0.79}, {"atoms": "Zn2–O1", "group": "OH₂", "length_ang": 2.06, "bond_order": 0.12, "charge": -0.84, "hydrogen_bonds_accepted": 0, "angle_from_the_leaving_atom": 117}, {"atoms": "Zn2–O3", "group": "OH₂", "length_ang": 2.041, "bond_order": 0.12, "charge": -0.86, "hydrogen_bonds_accepted": 0, "angle_from_the_leaving_atom": 118}, {"atoms": "Zn2–O4", "group": "OH₂", "length_ang": 2.03, "bond_order": 0.14, "charge": -0.87, "hydrogen_bonds_accepted": 0, "angle_from_the_leaving_atom": 118}]}, {"point": "saddle 1", "what": "Between the two ends of its descents, Zn2–F6 forms.", "unstable_mode_per_cm": "94i", "that_mode_mostly_changes": ["Zn2–F6"], "free_energy_at_25_C_kJ_per_mol": {"ωB97M-V": -14.7, "PBE0-D3(BJ)": -6.2, "r²SCAN-D4": -18.8, "LC-ωPBE-D3(BJ)": -5.0, "ωB97M-V in C-PCM": -22.1}, "energy_without_thermal_terms_by_ωB97M-V_kJ_per_mol": -84.3, "centre": "Zn2", "centre's_charge": 1.49, "centre's_neighbours": [{"atoms": "Zn2–Se5", "group": "SeH, which leaves", "length_ang": 2.472, "bond_order": 0.32, "charge": -0.84}, {"atoms": "Zn2–O4", "group": "OH₂", "length_ang": 2.203, "bond_order": 0.09, "charge": -0.81, "hydrogen_bonds_accepted": 0, "angle_from_the_leaving_atom": 102}, {"atoms": "Zn2–F6", "group": "F", "length_ang": 2.363, "bond_order": 0.06, "charge": -0.72, "hydrogen_bonds_accepted": 2, "angle_from_the_leaving_atom": 170}, {"atoms": "Zn2–O7", "group": "OH₂", "length_ang": 2.2, "bond_order": 0.09, "charge": -0.81, "hydrogen_bonds_accepted": 0, "angle_from_the_leaving_atom": 102}, {"atoms": "Zn2–O8", "group": "OH₂", "length_ang": 2.146, "bond_order": 0.11, "charge": -0.83, "hydrogen_bonds_accepted": 0, "angle_from_the_leaving_atom": 101}, {"atoms": "Zn2–O9", "group": "OH₂", "length_ang": 2.145, "bond_order": 0.1, "charge": -0.83, "hydrogen_bonds_accepted": 0, "angle_from_the_leaving_atom": 101}]}, {"point": "intermediate 1", "what": "an intermediate with the bond whole, and a new group other than water on the metal", "molecules": "SeZnH₅O₂F + 4 H₂O", "free_energy_at_25_C_kJ_per_mol": {"ωB97M-V": -40.8, "PBE0-D3(BJ)": -43.4, "r²SCAN-D4": -45.8, "LC-ωPBE-D3(BJ)": -37.2, "ωB97M-V in C-PCM": -49.4}, "energy_without_thermal_terms_by_ωB97M-V_kJ_per_mol": -110.2, "centre": "Zn2", "centre's_charge": 1.46, "centre's_neighbours": [{"atoms": "Zn2–Se5", "group": "SeH, which leaves", "length_ang": 2.383, "bond_order": 0.42, "charge": -0.78}, {"atoms": "Zn2–O1", "group": "OH₂", "length_ang": 2.083, "bond_order": 0.11, "charge": -0.83, "hydrogen_bonds_accepted": 0, "angle_from_the_leaving_atom": 120}, {"atoms": "Zn2–O3", "group": "OH₂", "length_ang": 2.051, "bond_order": 0.12, "charge": -0.86, "hydrogen_bonds_accepted": 0, "angle_from_the_leaving_atom": 117}, {"atoms": "Zn2–F6", "group": "F", "length_ang": 1.958, "bond_order": 0.13, "charge": -0.76, "hydrogen_bonds_accepted": 2, "angle_from_the_leaving_atom": 120}]}, {"point": "saddle 2", "what": "Between the two ends of its descents, Zn2–Se5 breaks.", "unstable_mode_per_cm": "64i", "that_mode_mostly_changes": ["Zn2–Se5"], "free_energy_at_25_C_kJ_per_mol": {"ωB97M-V": 18.2, "PBE0-D3(BJ)": 15.8, "r²SCAN-D4": 14.1, "LC-ωPBE-D3(BJ)": 23.4, "ωB97M-V in C-PCM": 14.2}, "energy_without_thermal_terms_by_ωB97M-V_kJ_per_mol": -54.8, "centre": "Zn2", "centre's_charge": 1.57, "centre's_neighbours": [{"atoms": "Zn2–Se5", "group": "SeH, which leaves", "length_ang": 3.303, "bond_order": 0.06, "charge": -0.87}, {"atoms": "Zn2–O1", "group": "OH₂", "length_ang": 2.019, "bond_order": 0.16, "charge": -0.84, "hydrogen_bonds_accepted": 0, "angle_from_the_leaving_atom": 82}, {"atoms": "Zn2–O3", "group": "OH₂", "length_ang": 2.038, "bond_order": 0.14, "charge": -0.82, "hydrogen_bonds_accepted": 0, "angle_from_the_leaving_atom": 70}, {"atoms": "Zn2–F6", "group": "F", "length_ang": 1.924, "bond_order": 0.16, "charge": -0.81, "hydrogen_bonds_accepted": 1, "angle_from_the_leaving_atom": 174}, {"atoms": "Zn2–O8", "group": "OH₂", "length_ang": 2.012, "bond_order": 0.16, "charge": -0.84, "hydrogen_bonds_accepted": 0, "angle_from_the_leaving_atom": 75}]}, {"point": "the products' complex", "molecules": "ZnH₁₀O₅F⁺ + SeH⁻ + H₂O", "free_energy_at_25_C_kJ_per_mol": {"ωB97M-V": -3.6, "PBE0-D3(BJ)": 7.2, "r²SCAN-D4": -6.4, "LC-ωPBE-D3(BJ)": 8.8, "ωB97M-V in C-PCM": -5.0}, "energy_without_thermal_terms_by_ωB97M-V_kJ_per_mol": -70.0, "centre": "Zn2", "centre's_charge": 1.57, "centre's_neighbours": [{"atoms": "Zn2–Se5", "group": "SeH, which leaves", "length_ang": 4.281, "bond_order": 0, "charge": -0.83}, {"atoms": "Zn2–O1", "group": "OH₂", "length_ang": 2.176, "bond_order": 0.1, "charge": -0.8, "hydrogen_bonds_accepted": 0}, {"atoms": "Zn2–O3", "group": "OH₂", "length_ang": 2.14, "bond_order": 0.11, "charge": -0.82, "hydrogen_bonds_accepted": 0}, {"atoms": "Zn2–O4", "group": "OH₂", "length_ang": 2.146, "bond_order": 0.11, "charge": -0.82, "hydrogen_bonds_accepted": 0}, {"atoms": "Zn2–F6", "group": "F", "length_ang": 1.98, "bond_order": 0.14, "charge": -0.81, "hydrogen_bonds_accepted": 1}, {"atoms": "Zn2–O8", "group": "OH₂", "length_ang": 2.146, "bond_order": 0.11, "charge": -0.82, "hydrogen_bonds_accepted": 0}, {"atoms": "Zn2–O9", "group": "OH₂", "length_ang": 2.177, "bond_order": 0.1, "charge": -0.8, "hydrogen_bonds_accepted": 0}]}], "barrier": {"at_25_C_kJ_per_mol": {"ωB97M-V": 58.9, "PBE0-D3(BJ)": 59.1, "r²SCAN-D4": 59.8, "LC-ωPBE-D3(BJ)": 60.6, "ωB97M-V in C-PCM": 63.6}, "range_over_the_methods_kJ_per_mol": 4.7, "that_range_as_percent_of_ωB97M-V's_barrier": 8, "by_ωB97M-V_it_runs": "from intermediate 1 to saddle 2", "its_parts_by_ωB97M-V_kJ_per_mol": {"energy_in_a_vacuum": 79.5, "the_continuum": -24.1, "zero_point_energy": -0.5, "thermal_enthalpy": -3.6, "minus_T_times_entropy": 7.7}, "the_same_rise_by_the_structures'_B3LYP-D4_kJ_per_mol": 62.4}, "rates": [{"celsius": 25, "barrier_by_ωB97M-V_kJ_per_mol": 58.9, "log10_of_the_rate_per_second_with_1_mol_per_L_of_etchant": {"ωB97M-V": 2.5, "PBE0-D3(BJ)": 2.4, "r²SCAN-D4": 2.3, "LC-ωPBE-D3(BJ)": 2.2, "ωB97M-V in C-PCM": 1.7}}, {"celsius": 80, "barrier_by_ωB97M-V_kJ_per_mol": 60.1, "log10_of_the_rate_per_second_with_1_mol_per_L_of_etchant": {"ωB97M-V": 4.0, "PBE0-D3(BJ)": 4.0, "r²SCAN-D4": 3.9, "LC-ωPBE-D3(BJ)": 3.7, "ωB97M-V in C-PCM": 3.3}}], "net_reaction": {"about": "That bond's reaction with the neutral reagent, between separate molecules in the continuum with no explicit water, each at 1 mol/L but for water, which is pure. Against eight measured equilibria, ωB97M-V's net reactions are 28 kJ/mol (109%) too favourable for the four in which HF replaces a borate's OH, and 6 (47%) off on average for the rest. Against the NBS tables (Wagman et al., J. Phys. Chem. Ref. Data 11, Suppl. 2, 1982), ωB97M-V in SMD hydrates a lone HF 14 kJ/mol (43%) too weakly, and a water 4 kJ/mol (16%) too strongly, which by itself makes the side with HF too high.", "smiles": "F + [OH][Zn](<-[OH2])(<-[OH2])[SeH] >> [OH][Zn](<-[OH2])(<-[OH2])[F] + [SeH2]", "free_energy_at_25_C_kJ_per_mol": {"ωB97M-V": 9.9, "PBE0-D3(BJ)": 18.1, "r²SCAN-D4": 9.6, "LC-ωPBE-D3(BJ)": 10.2, "CCSD(T)": 12.4, "ωB97M-V in C-PCM": 14.7}, "energy_without_thermal_terms_by_ωB97M-V_kJ_per_mol": 23.6}, "starts_in_the_search": 10092, "series": ["Zn(OH)(H₂O)₂ bound to a chalcogen, in which what changes is the group that leaves", "Zn(OH)(H₂O)₂–SeH with each etchant"], "structures_ang": {"the separate cluster": ["O 2.259 0.227 -0.481", "Zn 0.354 0.201 -0.507", "O -0.163 -1.803 -0.001", "O -0.027 0.871 1.482", "Se -1.268 1.005 -2.080", "H 2.617 0.346 -1.372", "H 0.224 -2.115 0.835", "H -1.119 -1.958 0.085", "H 0.487 1.660 1.720", "H -0.955 1.113 1.643", "H -2.409 0.454 -1.324"], "the reactants' complex": ["O -0.265 -2.185 -0.206", "Zn 1.393 -1.086 0.328", "O 1.615 -0.290 -1.539", "O 0.586 0.422 1.420", "Se 3.240 -2.287 1.247", "F -0.322 1.211 -2.079", "O -2.051 -0.024 1.722", "O 0.371 2.656 -0.033", "O -2.032 -0.366 -1.001", "H -0.638 -2.711 0.520", "H 0.854 0.335 -1.804", "H 2.440 0.204 -1.663", "H -0.377 0.255 1.622", "H 0.585 1.287 0.918", "H 3.240 -1.510 2.500", "H 1.204 3.104 -0.242", "H -2.541 0.756 2.024", "H -2.754 -0.576 -1.611", "H 0.100 2.191 -0.873", "H -2.220 -0.082 0.753", "H -1.428 0.284 -1.474", "H -1.001 -1.589 -0.529"], "saddle 1": ["O 2.132 -1.046 -1.676", "Zn -1.104 0.066 -0.081", "O 1.899 -0.123 2.198", "O -0.919 1.983 0.988", "Se -3.552 -0.273 -0.144", "F 1.149 0.779 -0.116", "O -0.756 1.320 -1.856", "O -0.435 -1.667 -1.155", "O -0.604 -0.992 1.717", "H 2.784 -1.585 -1.205", "H -0.831 0.822 -2.685", "H 1.764 0.261 1.291", "H -1.090 1.894 1.939", "H 0.054 2.019 0.899", "H -3.857 1.117 -0.528", "H -0.943 -1.791 -1.972", "H 2.587 -0.798 2.095", "H 0.203 1.415 -1.692", "H 0.308 -0.760 2.040", "H 0.516 -1.582 -1.436", "H 1.906 -0.298 -1.059", "H -1.210 -0.762 2.439"], "intermediate 1": ["O 2.415 -0.784 0.882", "Zn 1.228 0.867 0.426", "O 0.690 0.164 -1.424", "O -1.789 0.957 -1.981", "Se 2.145 3.064 0.521", "F -0.308 0.384 1.541", "O -2.440 1.628 0.579", "O -1.106 -2.110 1.097", "O 0.945 -2.471 -0.616", "H 2.062 -1.554 0.363", "H -0.236 0.442 -1.685", "H 0.699 -0.819 -1.396", "H -1.810 1.735 -2.558", "H -2.088 1.280 -1.091", "H 1.864 3.219 1.960", "H -0.860 -1.171 1.289", "H -2.359 2.574 0.773", "H -1.651 1.209 1.005", "H 3.345 -0.682 0.624", "H -1.978 -2.062 0.677", "H 1.088 -3.366 -0.955", "H 0.143 -2.504 -0.030"], "saddle 2": ["O -1.607 0.036 0.656", "Zn -0.373 -1.171 -0.389", "O -1.289 -2.895 -0.973", "O 2.099 0.473 1.696", "Se -2.545 -0.557 -2.799", "F 0.936 -1.704 0.917", "O -0.231 1.852 1.972", "O 0.705 -0.285 -1.839", "O 2.401 1.464 -0.827", "H -2.239 0.475 0.061", "H -1.783 -3.361 -0.277", "H -1.963 -2.527 -1.603", "H 2.794 0.338 2.357", "H 1.729 -0.425 1.472", "H -3.495 0.025 -1.832", "H 0.058 0.132 -2.440", "H 0.659 1.420 2.002", "H -1.131 0.762 1.170", "H -0.506 1.945 2.897", "H 1.329 0.435 -1.508", "H 2.074 2.377 -0.839", "H 2.381 1.193 0.124"], "the products' complex": ["O -2.157 0.184 -0.816", "Zn -0.152 -0.090 -0.016", "O -0.009 -1.906 -1.140", "O 0.564 0.991 -1.726", "Se 2.942 2.854 -0.315", "F -0.792 -1.024 1.609", "O -1.379 -3.363 0.677", "O 1.912 -0.192 0.561", "O -0.338 1.865 0.925", "H -2.604 0.958 -0.435", "H -0.504 -2.603 -0.636", "H -0.428 -1.857 -2.013", "H 1.229 1.663 -1.422", "H -0.135 1.500 -2.166", "H 2.218 3.690 0.662", "H -2.742 -0.566 -0.620", "H 2.019 -0.383 1.507", "H -1.192 -2.524 1.183", "H 0.487 2.354 0.739", "H 2.323 0.702 0.424", "H -0.876 -4.058 1.127", "H -0.386 1.806 1.893"]}, "run_times": ["search by a learned potential (OrbMol-v2) plus a model of solvation, 6 runs (11 to 22 atoms): 84 to 1,939 s each on 16 vCPUs (AMD EPYC, Intel Xeon).", "convergence of saddles, with the descents to their ends, by B3LYP-D4 in C-PCM water, in PySCF, 3 runs (22 atoms): 462 to 741 s each on 8 vCPUs (AMD EPYC, Intel Xeon).", "relaxation of the lowest candidates by B3LYP-D4 in C-PCM water, in PySCF, 4 runs (22 atoms): 321 to 360 s each on 8 vCPUs (AMD EPYC, Intel Xeon).", "vibrations by B3LYP-D4 in C-PCM water, in PySCF, 6 runs (22 atoms): 589 to 703 s each on 16 vCPUs (AMD EPYC, Intel Xeon).", "def2-TZVPD single points in PySCF, in four functionals in SMD water, and in ωB97M-V also in C-PCM and a vacuum, 13 runs (2 to 22 atoms): 11 to 756 s each on 4 vCPUs (AMD EPYC, Intel Xeon).", "relaxation of the lowest candidates by B3LYP-D4 in C-PCM water, in PySCF, 9 runs (2 to 11 atoms): 12 to 272 s each on 4 vCPUs (AMD EPYC, Intel Xeon).", "vibrations by B3LYP-D4 in C-PCM water, in PySCF, 6 runs (2 to 11 atoms): 7 to 327 s each on 4 vCPUs (AMD EPYC, Intel Xeon).", "search by a learned potential (OrbMol-v2) plus a model of solvation, 3 runs (2 to 10 atoms): 11 to 288 s each on 4 vCPUs (AMD EPYC)."]}